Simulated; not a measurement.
{"material": "amorphous SiO₂/largely crystalline HfO₂ with an oxide layer of P", "family": "dipole layers between amorphous silica and largely crystalline hafnia", "design": {"dopant": "P", "codopant": null, "share": 50}, "added_cations_1e14_per_cm2": {"P": 7.26}, "method": "Learned potentials made this structure. NEP89 quenched the two films, and PET-MAD relaxed them, and then, with every mass set to 25 u, melted the middle of the stack at 5000 K, held it at 3200 K for 4.5 ps, cooled it to 1400 K in 9 ps and then to 100 K, and relaxed it. r²SCAN at 500 eV (PAW, Γ point, dipole correction) then relaxed it for up to 12 steps, towards 0.12 eV/Å. Atoms tagged 0 stayed where the potentials put them, and those tagged 2 moved as one body. The undoped stacks' and crystalline oxides' values were calculated beforehand in the DFT code, with the same PAW files. A threshold shift is the vacuum step of a blank, which is the same stack with a layer of HfO₂, less this stack's. In trials with P alone, no chain of bonds joined the silica to the hafnia in 3 of 16 cells. The shift of such a cell is that of two separate faces with the oxide between them, and not of a bonded gate stack.", "check_against_measurements": "This method missed its check: for six elements, differences between mean shifts were 0.32 V off, where 0.25 was allowed and predicting no change gives 0.44. That supports a large change's direction, and not its size. The other quantities are unchecked. No measured shift was compared for P.", "limits": "There is no silicon channel, gate metal or fixed charge, and the layer was put at the interface by hand. The potentials have no explicit long-range electrostatics. PET-MAD's energies favour large dipoles more than r²SCAN's do, so it probably exaggerates differences between layers. The slab's free faces can set its gap. The melt's height is fixed by an assumed volume for each oxide, which the added thickness mostly repeats.", "note": "This is one small glass. Its step scatters from glass to glass by 0.6 to 1.2 V, depending on the layer, so only the mean of many is a prediction. A state's shares are as the DFT code divides it among the atoms, and another division would give other shares.", "zero_of_the_shifts": "The blank only adds HfO₂ to HfO₂, which should shift nothing, yet its vacuum step lies 0.26 ± 0.05 V from that of the stack with no layer, for an unknown cause. So the zero of these shifts is unsure by about that much, and those from the blank were mostly more negative than the measured ones.", "threshold_shift_of_all_cells_V": {"mean": -0.386, "standard_error": 0.126, "cells": 123, "mean_from_the_stack_with_no_layer": -0.117}, "r2SCAN": {"vacuum_step_hafnia_less_silica_eV": -0.752, "slab_gap_eV": 4.287, "highest_filled_state_shares": {"Si": 0.0, "O": 0.95, "Hf": 0.05, "P": 0.0}, "lowest_empty_state_shares": {"Si": 0.0, "O": 0.39, "Hf": 0.6, "P": 0.01}, "threshold_shift_V": -1.081, "largest_force_left_eV_per_angstrom": 0.726, "dopants": {"P": {"effective_coordination_number": 3.96, "oxygen_bond_angstrom": 1.533, "share_of_its_oxygens_on_Si": 0.2, "share_of_its_oxygens_on_Hf": 0.73}}, "Si_O_Si_bridges": 45, "oxygens_on_one_Si": 7, "O_O_bonds": 0}, "structure_from_the_learned_potentials": {"cell_angstrom": [10.5, 10.5, 30.0], "elements": "Si O O O O Si O Si O O O O O O O O Si O O O O Si Si O Si Si Si Si O O O O O O O O O Si O O O Si Si O O O Si O Si Si Si Si O O Si O O O O O O O Si Si O O Si Si O Si O O Hf O O O Hf O O Hf O Hf Hf Hf O O O Hf Hf Hf O O O O O O O O O O O Hf O Hf Hf O O O Hf Hf O Hf O Hf O O O O O Hf Hf O O O O O Hf O O O O Hf Hf O Hf O O O O O O O Hf Hf O O O O O O P O P P O O O O P O O P O P O O P O O P O O", "tags": "1111100110011010000000000111011101111111110010011001101101101011000000012121111111212112121212121221222211211111112122222122211122122111222212221111111111111111111111111111", "positions_angstrom": [[2.65, 9.9, 11.007], [6.071, 4.815, 11.658], [6.987, 9.955, 12.5], [2.573, 8.243, 11.069], [3.929, 10.48, 10.217], [8.188, 0.898, 6.785], [1.486, 5.811, 5.136], [3.638, 1.746, 12.846], [0.653, 6.67, 11.805], [5.612, 6.841, 7.133], [10.018, 4.666, 8.396], [8.228, 3.554, 10.215], [9.761, 6.067, 13.828], [2.063, 1.444, 7.756], [8.694, 9.243, 10.399], [3.98, 1.221, 5.808], [5.26, 0.381, 6.378], [0.76, 6.857, 7.452], [5.217, 0.581, 7.979], [10.128, 4.132, 5.889], [8.543, 2.496, 7.112], [6.962, 6.324, 7.931], [1.515, 7.2, 6.046], [6.756, 0.891, 5.973], [4.861, 9.972, 9.087], [2.129, 6.645, 11.078], [9.151, 2.238, 10.607], [0.57, 2.508, 13.234], [9.312, 0.175, 5.811], [4.239, 3.429, 12.923], [8.61, 5.752, 11.359], [3.388, 5.788, 11.787], [3.102, 7.544, 6.259], [9.527, 10.323, 12.78], [5.129, 1.335, 12.061], [2.814, 0.246, 12.358], [6.248, 9.412, 9.701], [9.556, 4.741, 14.674], [1.448, 10.396, 10.015], [10.162, 1.61, 9.411], [6.724, 5.569, 9.348], [6.682, 1.055, 12.264], [1.259, 4.335, 5.85], [4.125, 8.691, 8.394], [1.743, 5.894, 9.651], [7.865, 5.227, 7.066], [2.407, 1.551, 6.126], [8.781, 7.945, 12.593], [9.612, 6.589, 12.319], [0.943, 5.465, 8.273], [9.067, 4.085, 7.145], [7.723, 9.172, 9.094], [7.862, 1.322, 11.131], [0.387, 9.993, 7.675], [8.416, 9.368, 11.992], [0.229, 3.723, 14.26], [1.448, 0.438, 5.43], [10.086, 2.546, 11.93], [5.793, 0.75, 15.964], [7.754, 7.709, 8.364], [2.099, 2.476, 12.851], [8.077, 10.421, 8.13], [7.396, 4.902, 10.678], [4.641, 4.914, 12.501], [0.643, 8.482, 5.493], [5.111, 9.277, 6.054], [0.287, 9.986, 6.052], [4.492, 8.036, 6.937], [2.027, 2.975, 5.392], [0.948, 0.635, 8.677], [1.867, 4.512, 7.353], [1.172, 4.175, 18.176], [8.466, 9.528, 23.325], [3.605, 1.936, 16.715], [4.585, 9.521, 24.811], [8.628, 0.546, 18.991], [9.767, 0.892, 20.645], [6.594, 2.272, 18.065], [4.672, 7.812, 15.434], [4.071, 4.314, 20.624], [7.184, 5.108, 18.249], [4.97, 7.94, 20.666], [0.632, 0.767, 24.422], [2.321, 0.635, 17.849], [7.351, 0.779, 23.042], [8.541, 5.656, 21.058], [4.08, 6.209, 21.156], [5.883, 0.774, 24.436], [8.332, 6.576, 17.075], [3.223, 6.012, 23.331], [3.159, 9.306, 21.053], [1.776, 9.514, 24.85], [8.726, 7.702, 18.805], [4.586, 6.016, 24.813], [5.857, 10.032, 20.485], [1.778, 6.012, 24.85], [4.75, 7.838, 18.696], [7.031, 6.028, 24.864], [1.781, 2.513, 24.849], [2.39, 6.33, 18.217], [4.636, 4.272, 22.848], [0.634, 7.765, 24.427], [4.632, 0.769, 22.85], [0.633, 4.264, 24.426], [5.706, 3.94, 17.426], [3.729, 0.982, 19.179], [4.589, 2.524, 24.805], [5.977, 3.208, 20.555], [7.592, 0.83, 17.059], [9.583, 7.336, 20.568], [9.29, 3.461, 18.644], [4.962, 1.33, 20.62], [0.103, 6.051, 19.305], [7.842, 4.007, 20.063], [9.878, 0.779, 22.838], [4.284, 4.154, 18.696], [9.883, 7.773, 22.843], [4.636, 7.764, 22.853], [9.836, 9.528, 24.796], [5.882, 4.274, 24.438], [8.469, 6.028, 23.331], [6.856, 6.548, 15.648], [7.354, 7.776, 23.045], [7.032, 2.525, 24.858], [7.028, 9.525, 24.855], [1.147, 0.043, 20.021], [7.464, 9.288, 19.441], [7.039, 9.503, 17.56], [2.105, 0.764, 23.034], [9.837, 6.022, 24.804], [8.54, 2.431, 21.148], [8.467, 2.528, 23.327], [3.222, 9.515, 23.332], [1.019, 8.097, 20.53], [3.53, 7.728, 17.193], [0.659, 1.901, 17.684], [9.88, 4.276, 22.842], [2.109, 7.763, 23.041], [7.353, 4.281, 23.047], [2.105, 4.264, 23.036], [0.525, 2.493, 20.08], [9.839, 2.524, 24.798], [5.884, 7.772, 24.44], [3.221, 2.516, 23.328], [8.755, 10.458, 15.274], [8.115, 4.147, 14.076], [7.109, 1.959, 13.595], [9.378, 5.15, 16.222], [4.652, 5.646, 16.422], [3.437, 2.511, 21.275], [9.875, 10.468, 14.286], [2.079, 4.918, 20.323], [0.505, 8.708, 16.113], [1.93, 9.216, 20.099], [0.24, 1.235, 14.27], [0.682, 9.947, 16.963], [0.339, 9.255, 14.592], [9.732, 7.913, 16.377], [0.247, 2.99, 18.666], [1.745, 7.847, 16.085], [3.553, 10.08, 16.445], [7.327, 2.98, 14.732], [5.114, 5.848, 13.868], [4.29, 0.854, 15.842], [6.051, 3.517, 15.363], [2.456, 9.084, 18.646], [5.344, 6.448, 15.28], [6.848, 7.64, 20.486], [8.229, 2.396, 15.797], [1.487, 5.469, 19.057], [3.922, 1.135, 14.39], [8.944, 9.436, 21.043]]}, "structure_after_r2SCAN": {"cell_angstrom": [10.5, 10.5, 30.0], "elements": "Si O O O O Si O Si O O O O O O O O Si O O O O Si Si O Si Si Si Si O O O O O O O O O Si O O O Si Si O O O Si O Si Si Si Si O O Si O O O O O O O Si Si O O Si Si O Si O O Hf O O O Hf O O Hf O Hf Hf Hf O O O Hf Hf Hf O O O O O O O O O O O Hf O Hf Hf O O O Hf Hf O Hf O Hf O O O O O Hf Hf O O O O O Hf O O O O Hf Hf O Hf O O O O O O O Hf Hf O O O O O O P O P P O O O O P O O P O P O O P O O P O O", "tags": "1111100110011010000000000111011101111111110010011001101101101011000000012121111111212112121212121221222211211111112122222122211122122111222212221111111111111111111111111111", "positions_angstrom": [[2.619, 9.814, 10.955], [6.133, 4.668, 11.541], [7.032, 9.73, 12.383], [2.556, 8.17, 10.977], [3.82, 10.484, 10.109], [8.188, 0.898, 6.785], [1.486, 5.811, 5.136], [3.681, 1.616, 12.599], [0.708, 6.549, 11.8], [5.612, 6.841, 7.133], [10.018, 4.666, 8.396], [8.216, 3.427, 10.103], [9.748, 5.738, 13.695], [2.063, 1.444, 7.756], [8.742, 9.093, 10.33], [3.98, 1.221, 5.808], [5.26, 0.381, 6.378], [0.76, 6.857, 7.452], [5.217, 0.581, 7.979], [10.128, 4.132, 5.889], [8.543, 2.496, 7.112], [6.962, 6.324, 7.931], [1.515, 7.2, 6.046], [6.756, 0.891, 5.973], [4.861, 9.972, 9.087], [2.16, 6.576, 11.032], [9.126, 2.116, 10.507], [0.634, 2.264, 13.04], [9.312, 0.175, 5.811], [4.197, 3.278, 12.523], [8.68, 5.61, 11.223], [3.453, 5.73, 11.645], [3.102, 7.544, 6.259], [9.598, 10.116, 12.625], [5.192, 1.156, 11.874], [2.926, 0.036, 12.347], [6.248, 9.424, 9.708], [9.655, 4.395, 14.528], [1.382, 10.376, 10.04], [10.164, 1.588, 9.314], [6.73, 5.534, 9.313], [6.718, 0.816, 12.098], [1.259, 4.335, 5.85], [4.125, 8.691, 8.394], [1.753, 5.84, 9.625], [7.865, 5.227, 7.066], [2.407, 1.551, 6.126], [8.824, 7.736, 12.552], [9.658, 6.389, 12.243], [0.943, 5.465, 8.273], [9.067, 4.085, 7.145], [7.718, 9.164, 9.074], [7.866, 1.153, 10.97], [0.387, 9.993, 7.675], [8.463, 9.143, 11.914], [0.382, 3.447, 14.121], [1.448, 0.438, 5.43], [10.026, 2.369, 11.854], [5.796, 0.287, 15.637], [7.754, 7.709, 8.364], [2.095, 2.261, 12.456], [8.077, 10.421, 8.13], [7.438, 4.791, 10.574], [4.662, 4.762, 12.277], [0.643, 8.482, 5.493], [5.111, 9.277, 6.054], [0.287, 9.986, 6.052], [4.492, 8.036, 6.937], [2.027, 2.975, 5.392], [0.948, 0.635, 8.677], [1.867, 4.512, 7.353], [1.193, 3.598, 17.758], [8.705, 8.996, 22.965], [3.938, 1.792, 16.608], [4.824, 8.99, 24.451], [8.654, 0.031, 18.65], [9.866, 0.366, 20.283], [6.329, 1.441, 18.04], [4.696, 7.406, 15.318], [4.206, 3.823, 20.343], [7.253, 4.522, 17.912], [5.025, 7.424, 20.324], [0.87, 0.235, 24.062], [2.277, 0.147, 17.453], [7.59, 0.248, 22.681], [8.68, 5.25, 20.79], [4.047, 5.725, 20.844], [6.122, 0.242, 24.075], [8.35, 6.123, 16.853], [3.462, 5.481, 22.97], [3.286, 8.774, 20.65], [2.015, 8.983, 24.489], [8.889, 7.158, 18.535], [4.824, 5.484, 24.452], [5.932, 9.55, 19.985], [2.017, 5.48, 24.489], [4.786, 7.194, 18.387], [7.27, 5.496, 24.503], [2.02, 1.981, 24.488], [2.33, 5.723, 17.946], [4.874, 3.74, 22.487], [0.873, 7.233, 24.066], [4.871, 0.238, 22.49], [0.872, 3.733, 24.065], [5.699, 3.271, 17.206], [3.679, 0.384, 18.75], [4.828, 1.992, 24.444], [6.184, 3.007, 20.097], [7.552, 0.22, 16.787], [9.817, 6.836, 20.288], [9.308, 2.866, 18.234], [5.208, 0.919, 19.775], [0.121, 5.328, 19.108], [8.03, 3.619, 19.761], [10.117, 0.247, 22.478], [4.328, 3.77, 18.397], [10.122, 7.241, 22.482], [4.875, 7.232, 22.493], [10.075, 8.996, 24.436], [6.121, 3.743, 24.077], [8.708, 5.496, 22.97], [6.892, 6.133, 15.418], [7.593, 7.244, 22.685], [7.27, 1.994, 24.497], [7.267, 8.994, 24.494], [1.208, -0.582, 19.65], [7.597, 8.717, 19.143], [7.2, 8.839, 17.201], [2.344, 0.233, 22.674], [10.076, 5.491, 24.444], [8.72, 1.947, 20.776], [8.706, 1.997, 22.966], [3.46, 8.984, 22.972], [1.25, 7.46, 20.067], [3.494, 6.99, 16.982], [0.634, 1.397, 17.065], [10.119, 3.744, 22.481], [2.348, 7.231, 22.68], [7.592, 3.75, 22.686], [2.344, 3.732, 22.675], [0.642, 1.809, 19.488], [10.078, 1.992, 24.438], [6.123, 7.24, 24.079], [3.46, 1.984, 22.967], [8.892, 10.2, 15.098], [8.239, 3.72, 13.981], [7.187, 1.6, 13.479], [9.49, 4.739, 16.081], [4.69, 5.176, 16.19], [3.796, 1.947, 20.856], [10.017, 10.202, 14.11], [2.149, 4.182, 19.982], [0.523, 8.22, 15.839], [2.086, 8.661, 19.686], [0.396, 0.958, 14.084], [0.66, 9.371, 16.809], [0.428, 8.948, 14.374], [9.732, 7.446, 16.005], [0.245, 2.402, 18.136], [1.77, 7.375, 15.768], [3.334, 10.053, 15.829], [7.339, 2.628, 14.603], [5.12, 5.548, 13.687], [4.326, 0.742, 15.551], [6.025, 3.208, 15.089], [2.591, 8.562, 18.219], [5.382, 6.058, 15.11], [6.896, 7.122, 20.14], [8.039, 2.041, 15.817], [1.499, 4.779, 18.777], [4.022, 1.334, 14.192], [9.096, 8.896, 20.688]]}, "run_times": ["melt and quench of 2 cells with the learned potential PET-MAD, 64 runs (172 atoms): 2,562 to 6,478 s each on 4 vCPUs (AMD EPYC, Intel Xeon).", "r²SCAN relaxation, 127 runs (172 atoms): 106 to 929 s each on 16 vCPUs (AMD EPYC, Intel Xeon).", "HSE06 single point, 4 runs (172 atoms): 365 to 768 s each on 16 vCPUs (AMD EPYC, Intel Xeon)."]}